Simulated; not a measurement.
{"formula": "CaScZn2", "space_group": "P4/mmm", "property": "electric field gradients and quadrupole couplings", "method": {"name": "r²SCAN", "program": "dft", "known_error": "In our tests on 74 crystals, 83 quadrupole couplings of various elements lay typically 10% from the measured ones, and within 25% four times in five, though small ones can be far off."}, "notes": ["The gradients are for atoms at rest. Vzz is the tensor's principal value of largest size. A coupling is the size of eQVzz/h, for the isotope's tabulated quadrupole moment Q (Stone, IAEA, INDC(NDS)-0833, 2021)."], "caution": "Some of these results are doubtful; see the notes after them.", "structure": {"cell": {"a": 4.942, "c": 3.421}, "sites": [["Ca", "1a", 0, 0, 0], ["Sc", "1c", 0.5, 0.5, 0], ["Zn", "2e", 0, 0.5, 0.5]], "relaxed_in": "r²SCAN", "starting_structure": "a calculated one from the Alexandria database"}, "values": {"sites": {"Ca": {"Vzz_1e21_V_per_m2": 1.97, "asymmetry": 0.0, "isotope": "43Ca", "quadrupole_coupling_size_MHz": 1.95, "highest_NQR_line_MHz": 0.417}, "Sc": {"Vzz_1e21_V_per_m2": -0.8, "asymmetry": 0.0, "Vzz_axis": "along c", "isotope": "45Sc", "quadrupole_coupling_size_MHz": 4.28, "highest_NQR_line_MHz": 0.916}, "Zn": {"Vzz_1e21_V_per_m2": 3.31, "asymmetry": 0.75, "isotope": "67Zn", "quadrupole_coupling_size_MHz": 9.76, "highest_NQR_line_MHz": 2.69}}}, "ground_state": {"method": "r²SCAN", "program": "dft", "energy_above_hull_meV_per_atom": 62, "magnetic_order": "none"}, "notes_on_the_results": {"notes": ["At Ca and Zn, a coarser mesh of k-points may change the gradient by up to a quarter, or by 0.04 × 10²¹ V/m² where it is small."]}, "run_times": {"this_property": ["r²SCAN single point with electric field gradients (4 atoms, 11,776 k-points): 24 s on 16 vCPUs (Intel Xeon).", "r²SCAN single point with electric field gradients (4 atoms, 4,608 k-points): 24 s on 4 vCPUs (Intel Xeon).", "Together these used 8.0 vCPU-minutes."]}}